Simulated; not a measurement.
{"formula": "C12H8Cl2N2O5", "space_group": "Cc", "property": "electric field gradients and quadrupole couplings", "method": {"name": "r²SCAN+rVV10", "program": "dft", "known_error": "In our tests on 74 crystals, 83 quadrupole couplings of various elements lay typically 10% from the measured ones, and within 25% four times in five, though small ones can be far off."}, "notes": ["The gradients are for atoms at rest. Vzz is the tensor's principal value of largest size. A coupling is the size of eQVzz/h, for the isotope's tabulated quadrupole moment Q (Stone, IAEA, INDC(NDS)-0833, 2021). A site's number counts its element's sites in the structure's order.", "Our tests had no ²H, and no ¹⁴N in a molecule. Where water or a CH₃, NH₃ or NH₄ group turns, a measured coupling is an average, and can be far smaller."], "caution": "Some of these results are doubtful; see the notes after them.", "structure": {"cell": {"a": 12.811, "b": 13.451, "c": 6.915, "beta": 90.69}, "sites": [["C", "4a", 0, 0.0895, 0], ["C", "4a", 0.0328, 0.2112, 0.5833], ["C", "4a", 0.0458, 0.4097, 0.68], ["C", "4a", 0.0714, 0.2765, 0.1603], ["C", "4a", 0.1057, 0.0997, 0.0684], ["C", "4a", 0.1242, 0.2473, 0.6626], ["C", "4a", 0.131, 0.3475, 0.7133], ["C", "4a", 0.1396, 0.1853, 0.1529], ["C", "4a", 0.2305, 0.3812, 0.8104], ["C", "4a", 0.4269, 0.3187, 0.5068], ["C", "4a", 0.4555, 0.1304, 0.101], ["C", "4a", 0.4682, 0.2318, 0.5901], ["H", "4a", 0.0205, 0.1345, 0.5394], ["H", "4a", 0.047, 0.4881, 0.7159], ["H", "4a", 0.1904, 0.199, 0.687], ["H", "4a", 0.2021, 0.4703, 0.2573], ["H", "4a", 0.2472, 0.257, 0.2921], ["H", "4a", 0.3193, 0.4974, 0.3737], ["H", "4a", 0.3852, 0.088, 0.0742], ["H", "4a", 0.3839, 0.2576, 0.9968], ["O", "4a", 0.1126, 0.3528, 0.229], ["O", "4a", 0.2334, 0.192, 0.2288], ["O", "4a", 0.288, 0.3167, 0.8825], ["O", "4a", 0.3385, 0.3301, 0.4345], ["O", "4a", 0.4645, 0.4885, 0.4348], ["N", "4a", 0.2502, 0.4779, 0.8158], ["N", "4a", 0.4514, 0.2271, 0.0568], ["Cl", "4a", 0.1878, -0.0007, 0.0463], ["Cl", "4a", 0.3902, 0.127, 0.6034]], "relaxed_in": "r²SCAN+rVV10", "starting_structure": "a measured one from the Crystallography Open Database"}, "values": {"sites": {"C1": {"Vzz_1e21_V_per_m2": 4.21, "asymmetry": 0.15}, "C2": {"Vzz_1e21_V_per_m2": -3.54, "asymmetry": 0.73}, "C3": {"Vzz_1e21_V_per_m2": 3.3, "asymmetry": 0.25}, "C4": {"Vzz_1e21_V_per_m2": 3.11, "asymmetry": 0.47}, "C5": {"Vzz_1e21_V_per_m2": 3.57, "asymmetry": 0.22}, "C6": {"Vzz_1e21_V_per_m2": 3.43, "asymmetry": 0.24}, "C7": {"Vzz_1e21_V_per_m2": 3.74, "asymmetry": 0.23}, "C8": {"Vzz_1e21_V_per_m2": -3.35, "asymmetry": 0.53}, "C9": {"Vzz_1e21_V_per_m2": 3.32, "asymmetry": 0.16}, "C10": {"Vzz_1e21_V_per_m2": 3.27, "asymmetry": 0.37}, "C11": {"Vzz_1e21_V_per_m2": -3.45, "asymmetry": 0.84}, "C12": {"Vzz_1e21_V_per_m2": 4.18, "asymmetry": 0.1}, "H1": {"Vzz_1e21_V_per_m2": 2.57, "asymmetry": 0.08, "isotope": "2H", "quadrupole_coupling_size_MHz": 0.178, "highest_NQR_line_MHz": 0.137}, "H2": {"Vzz_1e21_V_per_m2": 2.66, "asymmetry": 0.08, "isotope": "2H", "quadrupole_coupling_size_MHz": 0.184, "highest_NQR_line_MHz": 0.142}, "H3": {"Vzz_1e21_V_per_m2": 2.82, "asymmetry": 0.04, "isotope": "2H", "quadrupole_coupling_size_MHz": 0.195, "highest_NQR_line_MHz": 0.148}, "H4": {"Vzz_1e21_V_per_m2": 3.43, "asymmetry": 0.16, "isotope": "2H", "quadrupole_coupling_size_MHz": 0.237, "highest_NQR_line_MHz": 0.187}, "H5": {"Vzz_1e21_V_per_m2": 3.08, "asymmetry": 0.08, "isotope": "2H", "quadrupole_coupling_size_MHz": 0.213, "highest_NQR_line_MHz": 0.164}, "H6": {"Vzz_1e21_V_per_m2": 3.06, "asymmetry": 0.14, "isotope": "2H", "quadrupole_coupling_size_MHz": 0.211, "highest_NQR_line_MHz": 0.166}, "H7": {"Vzz_1e21_V_per_m2": 2.78, "asymmetry": 0.08, "isotope": "2H", "quadrupole_coupling_size_MHz": 0.192, "highest_NQR_line_MHz": 0.148}, "H8": {"Vzz_1e21_V_per_m2": 2.41, "asymmetry": 0.14, "isotope": "2H", "quadrupole_coupling_size_MHz": 0.167, "highest_NQR_line_MHz": 0.131}, "O1": {"Vzz_1e21_V_per_m2": -15.6, "asymmetry": 0.2, "isotope": "17O", "quadrupole_coupling_size_MHz": 9.63, "highest_NQR_line_MHz": 2.86}, "O2": {"Vzz_1e21_V_per_m2": 13.6, "asymmetry": 0.31, "isotope": "17O", "quadrupole_coupling_size_MHz": 8.43, "highest_NQR_line_MHz": 2.48}, "O3": {"Vzz_1e21_V_per_m2": -14.3, "asymmetry": 0.53, "isotope": "17O", "quadrupole_coupling_size_MHz": 8.83, "highest_NQR_line_MHz": 2.52}, "O4": {"Vzz_1e21_V_per_m2": -15.7, "asymmetry": 0.22, "isotope": "17O", "quadrupole_coupling_size_MHz": 9.71, "highest_NQR_line_MHz": 2.89}, "O5": {"Vzz_1e21_V_per_m2": -16.9, "asymmetry": 0.16, "isotope": "17O", "quadrupole_coupling_size_MHz": 10.5, "highest_NQR_line_MHz": 3.13}, "N1": {"Vzz_1e21_V_per_m2": -5.31, "asymmetry": 0.43, "isotope": "14N", "quadrupole_coupling_size_MHz": 2.63, "highest_NQR_line_MHz": 2.25}, "N2": {"Vzz_1e21_V_per_m2": 1.89, "asymmetry": 0.72, "isotope": "14N", "quadrupole_coupling_size_MHz": 0.932, "highest_NQR_line_MHz": 0.866}, "Cl1": {"Vzz_1e21_V_per_m2": 36.0, "asymmetry": 0.11, "Vzz_axis": "towards a neighbouring C", "isotope": "35Cl", "quadrupole_coupling_size_MHz": 71.2, "highest_NQR_line_MHz": 35.7}, "Cl2": {"Vzz_1e21_V_per_m2": 34.9, "asymmetry": 0.11, "Vzz_axis": "towards a neighbouring C", "isotope": "35Cl", "quadrupole_coupling_size_MHz": 68.9, "highest_NQR_line_MHz": 34.5}}}, "ground_state": {"method": "r²SCAN+rVV10", "program": "dft", "energy_above_hull_meV_per_atom": 289, "magnetic_order": "none"}, "notes_on_the_results": {"notes": ["By Löwdin's projections, Cl1's p orbital along the axis of Vzz holds 1.26 electrons, and the two across it 1.93 each on average; Cl2's p orbital along the axis of Vzz holds 1.28 electrons, and the two across it 1.94 each on average. These counts move charge from anions to cations, so they compare only between sites with like neighbours, and to about 0.03 electron. In our tests such counts followed large changes of a gradient, but not always those of about 10%.", "Where the asymmetry is near 1, Vzz's sign and axis say little.", "The remaining notes are on the crystal's structure and ground state.", "In our tests on crystals of molecules, so narrow a gap in r²SCAN+rVV10 was typically 25 to 40% narrower than HSE06's, which may itself be too narrow."]}, "run_times": {"this_property": ["r²SCAN+rVV10 single point with electric field gradients (58 atoms, 64 k-points): 61 s on 16 vCPUs (Intel Xeon).", "r²SCAN+rVV10 single point (58 atoms, 64 k-points): 63 s on 16 vCPUs (Intel Xeon).", "Together these used 33 vCPU-minutes."]}}